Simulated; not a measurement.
{"title": "Co-reactant's ligand exchange, on amorphous SiO₂ with 4.1 OH per nm²: first Si(nPr)Cl₃ binds at O–H and loses Cl as HCl; and in this step H₂O replaces the grafted group's Cl with OH, releasing HCl", "sort": "co-reactant's ligand exchange", "process": "Steps of this sort occur in a co-reactant's half-cycle of atomic layer deposition. These molecules and this surface are one of many combinations that were calculated for comparison, and need not be a working process.", "equation": "O–Si(nPr)Cl₂* + H₂O → O–Si(nPr)Cl(OH)* + HCl", "notation": "A star marks what is bound to the surface. The atoms before a grafted atom count the surface's hydrogens that its ligands have taken, and it may be bonded to more. nPr is propyl.", "surface": "amorphous SiO₂ with 4.1 OH per nm², carrying the product of O–H* + Si(nPr)Cl₃ → O–Si(nPr)Cl₂* + HCl. Its Si atom is bonded to one O of the face's own", "molecules": ["Si(nPr)Cl₃, trichloro(propyl)silane", "H₂O, water", "HCl, hydrogen chloride"], "series": [{"series": "on several surfaces: first Si(nPr)Cl₃ binds at X–H and loses Cl as HCl; and in this step H₂O replaces the grafted group's Cl with OH, releasing HCl", "what_changes": "the surface", "here": "amorphous SiO₂ with 4.1 OH per nm²"}, {"series": "on amorphous SiO₂ with 4.1 OH per nm²: first Si(nPr)L₃ binds at O–H and loses L as HL; and in this step H₂O replaces the grafted group's L with OH, releasing HL", "what_changes": "the ligand L", "here": "Cl"}, {"series": "on amorphous SiO₂ with 4.1 OH per nm²: first a precursor of Si binds at O–H and loses Cl as HCl; and in this step H₂O replaces the grafted group's Cl with OH, releasing HCl", "what_changes": "the rest of the precursor", "here": "Si(nPr)Cl₃"}], "method": {"slab": "The slab was cut from a glass that the learned potential PET-MAD-S 1.6 quenched from the melt, and that r²SCAN+rVV10 relaxed to zero stress. Its lower part is held, and the cut bonds there are capped with H or OH. That potential chose which silanols to condense, and annealed the top, and r²SCAN+rVV10 then chose among several forms. This is one patch of 1.5 nm² of one glass, whose sites differ from each other and from other patches'. It has strained small rings, and hollows about 5 Å deep. For this record DFT relaxed all but the 34 held atoms of the slab's 113 (Si₃₀C₃H₁₈O₆₀Cl₂), in a periodic cell of 12.05 by 12.04 Å at 91° (1.45 nm²) that is 27.5 Å high.", "dft": "Plane-wave PAW DFT in our DFT code, with a cutoff of 540 eV (around which the plane waves fade out), the Γ point alone, Gaussian smearing of 0.01 eV and a dipole correction. Each gas is one molecule in a box, at the same cutoff. Structures were converged on r²SCAN+rVV10's own forces, to 0.03 eV/Å unless a doubt says otherwise, by our optimiser, in which a learned potential only chooses the next point. Each energy is then a single point with a search for lower electronic states, magnetic ones included. The values in HSE06-D3(BJ), rev-vdW-DF2, RPBE and ωB97M-V are such single points on r²SCAN+rVV10's structures, and not those methods' own minima or saddles. RPBE has no dispersion term, so can put a state that dispersion binds, as it does a large adsorbed molecule, far too high.", "search": "Paths were searched with the potential PET-MAD (PET-MAD-S 1.6, learned from r²SCAN without spin), with D3(BJ) added. From 4 choices of reacting atoms it relaxed 224 poses with the bonds half made, tried to climb from 33 of them to saddles, and drove the bonds from 20 other starts, and found 38 paths, repeats included. The choices were of these sorts: at the grafted Si, with the molecule's hydrogen going straight to the Cl; at the grafted Si, with the molecule's proton passed on by an OH bonded to one Si. A second learned potential made 184 further searches for saddles and relaxed 200 poses of the adsorbed gas. 6 of the lowest paths were then tried in DFT. The record gives one that runs downhill from the gas if there is one, and otherwise the lowest, preferring those without side reactions. Each saddle has a negative curvature in DFT, and was followed down on both sides. A lower path, or another reaction altogether, may exist. Any barrier between the gas and the path's start wasn't searched for in DFT.", "clusters": "A value “on a cluster” is the slab's in ωB97M-V, plus the named method's less ωB97M-V's on CH6Cl2O2Si, which is cut from each structure around the reacting atoms, with H on its 2 cut bonds. A gas is its own cluster. Those runs are our DFT code's, all-electron and scalar-relativistic, with the functionals in x2c-TZVPPall with added diffuse functions, and with no counterpoise correction. CCSD(T) is on restricted Hartree–Fock orbitals, with a frozen core and frozen natural orbitals, in x2c-TZVPPall, and MP2 adds the step to x2c-QZVPPall with diffuse functions, without extrapolating. Whatever the cluster leaves out, such as most of a molecule's binding by dispersion, stays the hybrid's. As a test of the cut, the change from r²SCAN+rVV10 to ωB97M-V in the barrier differs by 0.00 eV between cluster and slab, or 0% of that value.", "zero_point_terms": "They are harmonic, from the vibrations of 10 atoms at and around the reacting bonds, with all the others held. Each is for r²SCAN+rVV10's own states, and needn't suit a method whose value is between others.", "warnings": "The optimiser's points go through the program's interface for dynamics, which can warn of a trajectory's energy whenever the search jumps to an unrelated structure. A real change of electronic state at a given structure shows against its single point, and is then listed as a doubt."}, "known_errors": ["This sort of step missed our check against measurements. Against 4 measured apparent activation energies, of silanes with silica's OH and of water with Al–CH₃, with zero-point terms added, r²SCAN+rVV10 was off by 0.27 eV on average (31% of their mean size), and too low in 2. On the same structures the error was 0.26 eV (30%) in HSE06-D3(BJ), 0.28 eV (33%) in rev-vdW-DF2, 0.48 eV (56%) in RPBE. Of 5 differences over 0.3 eV between those cases, r²SCAN+rVV10 had the right sign in 3, and was off by 0.45 eV (55%) on average. One reference was measured in supercritical CO₂, and one is our slope through two measured rates. No barrier of a metal precursor, or on a nitride, was checked. As a rough test of energies, one molecule's ligand exchanges in r²SCAN+rVV10 released this share of a whole cycle's measured heat, which includes the film's condensation: 72% for Al₂O₃.", "In 97 random steps of this kind, searched with one potential, a second search with twice the tries found a path more than 0.1 eV lower, or one with no barrier, in 16, where barriers averaged 0.9 eV. Three slower ones hadn't ended, and neither search can find a mechanism that wasn't among its routes.", "On our structures, mostly of non-metals, VASP's single points repeated 133 of r²SCAN+rVV10's barriers to 0.008 eV on average (1% of their mean size), and 159 reaction energies to 0.012 eV (1%). A finer k-mesh moved such values by under 0.01 eV on average (under 1%), and by 0.17 eV at most.", "Energies are electronic ones, extrapolated to no smearing, with no zero-point, thermal or entropy terms and no spin–orbit coupling. They hold for this slab and coverage, and the slab's size wasn't varied for this case."], "doubts": ["Some of these results are doubtful; see the notes after them."], "reacting_bonds": {"site_and_mechanism": "at the grafted Si, with the molecule's hydrogen going straight to the Cl", "bonds_to_form": ["H115–Cl113", "Si101–O114"], "bonds_to_break": ["O114–H115", "Si101–Cl113"]}, "outcome": "One saddle was found on the path.", "values": [{"quantity": "barrier", "definition": "The energy of the saddle less that of the adsorbed complex. The path itself starts 0.29 eV above the latter, and no barrier between those two was calculated.", "eV": {"r²SCAN+rVV10": 0.81, "CCSD(T) on a cluster": 0.91, "HSE06-D3(BJ)": 0.86, "rev-vdW-DF2": 0.79, "RPBE": 0.89, "ωB97M-V": 0.83}, "agreement": "The slab's 4 methods with dispersion span 0.07 eV, or 9% of r²SCAN+rVV10's value.", "zero_point_term_to_add_eV": {"r²SCAN+rVV10": 0.01}}, {"quantity": "saddle's energy from the gas", "definition": "The energy of the saddle less that of the reactants apart. It's negative where the saddle lies below the gas's level.", "eV": {"r²SCAN+rVV10": 0.22, "CCSD(T) on a cluster": 0.4, "HSE06-D3(BJ)": 0.33, "rev-vdW-DF2": 0.29, "RPBE": 0.83, "ωB97M-V": 0.31}, "agreement": "The slab's 4 methods with dispersion agree on the sign, and span 0.11 eV, or 50% of r²SCAN+rVV10's value. RPBE, without dispersion, has the same sign as r²SCAN+rVV10.", "zero_point_term_to_add_eV": {"r²SCAN+rVV10": 0.12}}, {"quantity": "reverse barrier", "definition": "The energy of the saddle less that of the path's end.", "eV": {"r²SCAN+rVV10": 0.68, "CCSD(T) on a cluster": 0.77, "HSE06-D3(BJ)": 0.68, "rev-vdW-DF2": 0.67, "RPBE": 0.86, "ωB97M-V": 0.66}, "agreement": "The slab's 4 methods with dispersion span 0.02 eV, or 3% of r²SCAN+rVV10's value.", "zero_point_term_to_add_eV": {"r²SCAN+rVV10": 0.1}}, {"quantity": "adsorption energy", "definition": "The energy of the adsorbed complex less that of the reactants apart. It's negative where the gas binds, before it reacts. Only places near the reacting sites were searched.", "eV": {"r²SCAN+rVV10": -0.58, "CCSD(T) on a cluster": -0.51, "HSE06-D3(BJ)": -0.53, "rev-vdW-DF2": -0.5, "RPBE": -0.06, "ωB97M-V": -0.53}, "agreement": "The slab's 4 methods with dispersion agree on the sign, and span 0.08 eV, or 14% of r²SCAN+rVV10's value. RPBE, without dispersion, has the same sign as r²SCAN+rVV10.", "zero_point_term_to_add_eV": {"r²SCAN+rVV10": 0.11}}, {"quantity": "reaction energy", "definition": "The energy of the products apart less that of the reactants apart. It's negative where the step releases energy. The surface after was relaxed from this path's end, and may not be in its lowest form.", "eV": {"r²SCAN+rVV10": -0.21, "CCSD(T) on a cluster": -0.2, "HSE06-D3(BJ)": -0.1, "rev-vdW-DF2": -0.16, "RPBE": -0.06, "ωB97M-V": -0.17}, "agreement": "The slab's 4 methods with dispersion agree on the sign, and span 0.11 eV, or 52% of r²SCAN+rVV10's value. RPBE, without dispersion, has the same sign as r²SCAN+rVV10.", "zero_point_term_to_add_eV": {"r²SCAN+rVV10": -0.04}}, {"quantity": "reaction energy before anything leaves", "definition": "The energy of the path's end less that of the reactants apart.", "eV": {"r²SCAN+rVV10": -0.45, "CCSD(T) on a cluster": -0.37, "HSE06-D3(BJ)": -0.35, "rev-vdW-DF2": -0.38, "RPBE": -0.03, "ωB97M-V": -0.35}, "agreement": "The slab's 4 methods with dispersion agree on the sign, and span 0.10 eV, or 22% of r²SCAN+rVV10's value.", "zero_point_term_to_add_eV": {"r²SCAN+rVV10": 0.02}}, {"quantity": "desorption energy of what leaves", "definition": "The energy of the products apart less that of the path's end. It includes the surface's relaxation afterwards, and no barrier to it was searched for.", "eV": {"r²SCAN+rVV10": 0.24, "CCSD(T) on a cluster": 0.18, "HSE06-D3(BJ)": 0.24, "rev-vdW-DF2": 0.22, "RPBE": -0.03, "ωB97M-V": 0.19}, "agreement": "The slab's 4 methods with dispersion agree on the sign, and span 0.05 eV, or 21% of r²SCAN+rVV10's value.", "zero_point_term_to_add_eV": {"r²SCAN+rVV10": -0.06}}], "rate_constants": {"about": "log₁₀ of rates in s⁻¹ over one saddle at one site, by harmonic transition-state theory. Each takes its method's energies, and r²SCAN+rVV10's quantum vibrations of the atoms that the zero-point terms cover, with those under 50 cm⁻¹ raised to that. The spread is that of the methods with dispersion. It isn't the whole error, since tunnelling, other paths, anharmonic motion and the other atoms' entropy are left out. None is given where a barrier is too low for the theory, or from a molecule that the method binds by under 3kT. They haven't been checked against measurements, and aren't rates of growth or etching.", "tables": [{"of": "From the gas over the saddle. It's for a free site and an ideal gas at 1 Torr, and holds while adsorbed molecules mostly desorb again. None is given where they would mostly fill the site.", "rates": [{"celsius": 100, "log10_per_second": {"r²SCAN+rVV10": -3.0, "CCSD(T) on a cluster": -5.3, "HSE06-D3(BJ)": -4.4, "rev-vdW-DF2": -3.8, "RPBE": -11.2, "ωB97M-V": -4.1}, "spread_in_decades": 2.3}, {"celsius": 200, "log10_per_second": {"r²SCAN+rVV10": -2.1, "CCSD(T) on a cluster": -3.9, "HSE06-D3(BJ)": -3.2, "rev-vdW-DF2": -2.8, "RPBE": -8.6, "ωB97M-V": -3.0}, "spread_in_decades": 1.8}, {"celsius": 300, "log10_per_second": {"r²SCAN+rVV10": -1.5, "CCSD(T) on a cluster": -3.0, "HSE06-D3(BJ)": -2.4, "rev-vdW-DF2": -2.1, "RPBE": -6.9, "ωB97M-V": -2.2}, "spread_in_decades": 1.5}, {"celsius": 400, "log10_per_second": {"r²SCAN+rVV10": -1.1, "CCSD(T) on a cluster": -2.4, "HSE06-D3(BJ)": -1.9, "rev-vdW-DF2": -1.6, "RPBE": -5.7, "ωB97M-V": -1.7}, "spread_in_decades": 1.3}]}, {"of": "From the adsorbed complex over the saddle. The molecule can desorb instead, so this doesn't rank gases by how readily they react.", "rates": [{"celsius": 100, "log10_per_second": {"r²SCAN+rVV10": 0.8, "CCSD(T) on a cluster": -0.5, "HSE06-D3(BJ)": 0.1, "rev-vdW-DF2": 1.0, "RPBE": null, "ωB97M-V": 0.4}, "spread_in_decades": 1.5}, {"celsius": 200, "log10_per_second": {"r²SCAN+rVV10": 3.1, "CCSD(T) on a cluster": 2.0, "HSE06-D3(BJ)": 2.5, "rev-vdW-DF2": 3.3, "RPBE": null, "ωB97M-V": 2.8}, "spread_in_decades": 1.3}, {"celsius": 300, "log10_per_second": {"r²SCAN+rVV10": 4.6, "CCSD(T) on a cluster": 3.7, "HSE06-D3(BJ)": 4.1, "rev-vdW-DF2": 4.7, "RPBE": null, "ωB97M-V": 4.3}, "spread_in_decades": 1.0}, {"celsius": 400, "log10_per_second": {"r²SCAN+rVV10": 5.6, "CCSD(T) on a cluster": 4.9, "HSE06-D3(BJ)": 5.2, "rev-vdW-DF2": 5.7, "RPBE": null, "ωB97M-V": 5.4}, "spread_in_decades": 0.8}]}, {"of": "Backwards from the path's end over the saddle. The molecule can desorb instead, so this doesn't rank gases by how readily they react.", "rates": [{"celsius": 100, "log10_per_second": {"r²SCAN+rVV10": 1.3, "CCSD(T) on a cluster": 0.0, "HSE06-D3(BJ)": 1.3, "rev-vdW-DF2": 1.4, "RPBE": null, "ωB97M-V": 1.5}, "spread_in_decades": 1.5}, {"celsius": 200, "log10_per_second": {"r²SCAN+rVV10": 3.5, "CCSD(T) on a cluster": null, "HSE06-D3(BJ)": 3.5, "rev-vdW-DF2": 3.6, "RPBE": null, "ωB97M-V": 3.7}}, {"celsius": 300, "log10_per_second": {"r²SCAN+rVV10": 4.9, "CCSD(T) on a cluster": null, "HSE06-D3(BJ)": 4.9, "rev-vdW-DF2": 5.0, "RPBE": null, "ωB97M-V": null}}, {"celsius": 400, "log10_per_second": {"r²SCAN+rVV10": 5.9, "CCSD(T) on a cluster": null, "HSE06-D3(BJ)": 5.9, "rev-vdW-DF2": null, "RPBE": null, "ωB97M-V": null}}]}]}, "notes": ["A separate search over sites and conformers found no product of this equation alone that lies more than 0.05 eV below this path's."], "states": {"about": "All of these are r²SCAN+rVV10's, unless a key names another method. An atom's number is its place in the cell, and a bonded neighbour is any atom within about 1.3 times the sum of the covalent radii, which at a saddle can be a mere contact. Energies count from the surface before the step, with any arriving gas far away. An imaginary wavenumber is from DFT's curvature along a direction that the optimiser's model gave, so its size is a lower limit. Stiff vibrations are the harmonic ones above 1300 cm⁻¹, of the atoms around the reacting bonds alone. A slab's gap and edges are those of the whole thin slab at its k-points, surface states and underside included, so they aren't the material's own. Where a molecule has no bound empty level, its LUMO is a state of its box. The dipole is the whole cell's, and is positive where its positive end is on top.", "in_order": [{"state": "the surface before the step", "is": "a minimum", "lengths_Å": {"Si101–Cl113": 2.04}, "stiff_vibrations_per_cm": [1425, 3009, 3057], "bonded_neighbours_Å": {"Si101": "O92 1.61, C104 1.84, Cl113 2.04, Cl112 2.07", "Cl113": "Si101 2.04"}, "bader_charges_e": {"Si101": 3.08, "Cl113": -0.78}, "gap_eV": {"r²SCAN+rVV10": 6.15, "HSE06-D3(BJ)": 7.02}, "band_edges_from_the_vacuum_eV": {"r²SCAN+rVV10": {"highest_filled": -8.11, "lowest_empty": -1.96}, "HSE06-D3(BJ)": {"highest_filled": -8.76, "lowest_empty": -1.74}}, "dipole_e_Å": -0.53}, {"state": "the arriving gas", "is": "a molecule of H₂O", "lengths_Å": {"O114–H115": 0.96}, "stiff_vibrations_per_cm": [1642, 3811, 3913], "bonded_neighbours_Å": {"O114": "H115 0.96, H116 0.96", "H115": "O114 0.96"}, "bader_charges_e": {"O114": -1.13, "H115": 0.57}, "homo_lumo_gap_eV": {"r²SCAN+rVV10": 7.22, "HSE06-D3(BJ)": 7.97}}, {"state": "the adsorbed complex", "is": "a minimum off the path, the lowest that was found with the gas whole, which may lie at another site", "energy_eV": -0.58, "lengths_Å": {"O114–H115": 0.96, "O114–H100": 1.75, "H116–O97": 1.89}, "stiff_vibrations_per_cm": [1426, 1653, 3016, 3061, 3551, 3802], "bonded_neighbours_Å": {"O97": "H98 0.99, Si74 1.61", "H100": "O99 0.98", "O114": "H115 0.96, H116 0.98", "H115": "O114 0.96", "H116": "O114 0.98"}, "bader_charges_e": {"O97": -1.49, "H100": 0.66, "O114": -1.22, "H115": 0.6, "H116": 0.63, "sum over the atoms from the gas": 0.01}, "gap_eV": {"r²SCAN+rVV10": 6.08, "HSE06-D3(BJ)": 6.94}, "dipole_e_Å": -0.43}, {"state": "the path's start", "is": "a minimum", "energy_eV": -0.3, "lengths_Å": {"H115–Cl113": 4.03, "Si101–O114": 3.41, "O114–H115": 0.96, "Si101–Cl113": 2.06}}, {"state": "the saddle", "is": "a saddle", "energy_eV": 0.22, "lengths_Å": {"H115–Cl113": 2.32, "Si101–O114": 1.97, "O114–H115": 0.97, "Si101–Cl113": 2.24}, "angles_deg": {"O114–H115–Cl113": 102, "Si101–Cl113–H115": 66, "H115–O114–Si101": 112, "Cl113–Si101–O114": 79}, "imaginary_wavenumber_per_cm": 44, "stiff_vibrations_per_cm": [1435, 1638, 3020, 3067, 3200, 3722], "bonded_neighbours_Å": {"Si101": "O92 1.65, O114 1.97, C104 1.85, Cl112 2.12, Cl113 2.24", "Cl113": "Si101 2.24", "O114": "H115 0.97, H116 0.99, Si101 1.97", "H115": "O114 0.97"}, "bader_charges_e": {"Si101": 3.06, "Cl113": -0.76, "O114": -1.3, "H115": 0.63}, "gap_eV": {"r²SCAN+rVV10": 5.48, "HSE06-D3(BJ)": 6.36}, "dipole_e_Å": -0.33}, {"state": "the path's end", "is": "a minimum", "energy_eV": -0.45, "lengths_Å": {"H115–Cl113": 1.33, "Si101–O114": 1.65, "O114–H115": 1.67, "Si101–Cl113": 3.92}, "stiff_vibrations_per_cm": [1433, 2335, 3007, 3053, 3538], "bonded_neighbours_Å": {"Si101": "O92 1.62, O114 1.65, C104 1.84, Cl112 2.06", "Cl113": "H115 1.33", "O114": "H116 0.98, Si101 1.65", "H115": "Cl113 1.33"}, "bader_charges_e": {"Si101": 3.16, "Cl113": -0.44, "O114": -1.46, "H115": 0.41}, "gap_eV": {"r²SCAN+rVV10": 5.99, "HSE06-D3(BJ)": 6.87}, "dipole_e_Å": -0.54}, {"state": "the surface after the step", "is": "a minimum", "lengths_Å": {"Si101–O114": 1.62}, "stiff_vibrations_per_cm": [1432, 3010, 3059, 3615], "bonded_neighbours_Å": {"Si101": "O114 1.62, O92 1.62, C104 1.84, Cl112 2.10", "O114": "H116 0.97, Si101 1.62"}, "bader_charges_e": {"Si101": 3.16, "O114": -1.48}, "gap_eV": {"r²SCAN+rVV10": 5.97, "HSE06-D3(BJ)": 6.86}, "band_edges_from_the_vacuum_eV": {"r²SCAN+rVV10": {"highest_filled": -7.86, "lowest_empty": -1.89}, "HSE06-D3(BJ)": {"highest_filled": -8.54, "lowest_empty": -1.67}}, "dipole_e_Å": -0.49}, {"state": "the leaving gas", "is": "a molecule of HCl", "lengths_Å": {"H115–Cl113": 1.28}, "stiff_vibrations_per_cm": [2971], "bonded_neighbours_Å": {"Cl113": "H115 1.28", "H115": "Cl113 1.28"}, "bader_charges_e": {"Cl113": -0.29, "H115": 0.29}, "homo_lumo_gap_eV": {"r²SCAN+rVV10": 7.77, "HSE06-D3(BJ)": 8.29}}]}, "structures": {"about": "Positions in Å of the reacting groups and the atoms that hold them, with the vacuum along +z. The slab is periodic in its plane, so two bonded atoms may be printed a cell apart. The minima and saddles are r²SCAN+rVV10's.", "the path's start": "O92 11.14 0.92 15.80; Si101 12.25 1.04 16.96; C104 12.05 -0.27 18.23; Cl112 14.09 0.92 16.06; Cl113 12.15 2.94 17.77; O114 9.04 1.32 18.09; H115 8.62 1.40 18.95; H116 8.48 1.85 17.50", "the saddle": "O92 10.93 0.86 15.86; Si101 11.85 1.69 16.96; C104 12.49 0.42 18.14; Cl112 13.36 2.16 15.54; Cl113 12.33 3.58 18.06; O114 10.07 2.17 17.65; H115 10.10 2.96 18.21; H116 9.27 2.22 17.06", "the path's end": "O92 11.15 0.65 15.76; Si101 11.78 1.72 16.81; C104 12.71 0.84 18.12; Cl112 13.07 2.93 15.76; Cl113 11.51 5.00 18.94; O114 10.54 2.63 17.42; H115 10.96 3.94 18.36; H116 9.65 2.57 17.02"}, "notes_on_the_results": {"doubts": ["Another proposed path, which might be lower, came to nothing in DFT. The path has a hump, at which no saddle was found."]}, "run_times": ["search for the lowest product with the learned potential PET-MAD and D3(BJ), 2 runs (115 to 116 atoms): 690 to 837 s each on 16 vCPUs (AMD EPYC).", "first guesses at the step's saddles with the learned potential PET-MAD and D3(BJ), 2 runs (115 to 116 atoms): 280 to 629 s each on 16 vCPUs (AMD EPYC, Intel Xeon).", "relaxations with a learned potential, and not DFT, 3 runs (113 to 116 atoms): 33 to 64 s each on one shared H100.", "checks of the proposed structures with the learned potential PET-MAD and D3(BJ), 3 runs (115 to 116 atoms): 54 to 798 s each on 8 vCPUs (AMD EPYC).", "r²SCAN+rVV10 relaxation in our DFT code, with the learned potential PET-MAD choosing the steps, 15 runs (101 to 116 atoms): 52 to 95 s each on 16 vCPUs (AMD EPYC, Intel Xeon).", "r²SCAN+rVV10 single point in our DFT code, with a search for lower electronic states, 18 runs (101 to 116 atoms): 40 to 178 s each on 16 vCPUs (AMD EPYC, Intel Xeon).", "r²SCAN+rVV10 relaxation of a molecule in our DFT code, with the learned potential PET-MAD choosing the steps, 3 runs (2 to 14 atoms): 12 to 34 s each on 8 vCPUs (AMD EPYC).", "r²SCAN+rVV10 single point of a molecule in our DFT code, with a search for lower electronic states, 3 runs (2 to 14 atoms): 15 to 44 s each on 8 vCPUs (AMD EPYC, Intel Xeon).", "search for the step's paths with the learned potential PET-MAD and D3(BJ) (116 atoms): 9,736 s on 16 vCPUs (AMD EPYC).", "searches for saddles and their ends with a learned potential, and not DFT, 3 runs (116 atoms): 47 to 225 s each on one shared H100.", "turning groups about their bonds, with no energies: 3 s on 4 vCPUs (AMD EPYC).", "r²SCAN+rVV10 search for saddles and their ends in our DFT code, with the learned potential PET-MAD choosing the steps (116 atoms): 3,340 s on 16 vCPUs (AMD EPYC).", "rev-vdW-DF2 single point of a molecule in our DFT code, with a search for lower electronic states, 2 runs (2 to 3 atoms): 11 to 17 s each on 8 vCPUs (AMD EPYC).", "RPBE single point of a molecule in our DFT code, with a search for lower electronic states, 2 runs (2 to 3 atoms): 6 to 11 s each on 8 vCPUs (AMD EPYC).", "HSE06-D3(BJ) single point of a molecule in our DFT code, with a search for lower electronic states, 2 runs (2 to 3 atoms): 12 to 30 s each on 8 vCPUs (AMD EPYC, Intel Xeon).", "ωB97M-V single point of a molecule in our DFT code, with a search for lower electronic states, 2 runs (2 to 3 atoms): 34 to 72 s each on 8 vCPUs (AMD EPYC, Intel Xeon).", "rev-vdW-DF2 single point in our DFT code, with a search for lower electronic states (113 atoms): 136 s on 16 vCPUs (Intel Xeon).", "RPBE single point in our DFT code, with a search for lower electronic states (113 atoms): 39 s on 16 vCPUs (AMD EPYC).", "HSE06-D3(BJ) single point in our DFT code, with a search for lower electronic states (113 atoms): 19 s on one H200.", "ωB97M-V single point in our DFT code, with a search for lower electronic states (113 atoms): 27 s on one H200.", "rev-vdW-DF2 single points on 4 structures in our DFT code, with a search for lower electronic states (116 atoms): 251 s on 16 vCPUs (AMD EPYC).", "RPBE single points on 4 structures in our DFT code, with a search for lower electronic states (116 atoms): 156 s on 16 vCPUs (AMD EPYC).", "HSE06-D3(BJ) single points on 4 structures in our DFT code, with a search for lower electronic states (116 atoms): 53 s on one H200.", "ωB97M-V single points on 4 structures in our DFT code, with a search for lower electronic states (116 atoms): 131 s on one H200.", "r²SCAN+rVV10 force constants by finite differences in our DFT code, 5 runs (113 to 116 atoms): 537 to 1,915 s each on 16 vCPUs (AMD EPYC, Intel Xeon).", "r²SCAN+rVV10 force constants by finite differences in our DFT code, 2 runs (2 to 3 atoms): 35 to 42 s each on 8 vCPUs (AMD EPYC).", "single points of a molecule or a capped cluster in HSE06-D3(BJ), ωB97M-V, r²SCAN+rVV10, in a triple-zeta basis, in our DFT code, 7 runs (2 to 12 atoms): 4 to 18 s each on 8 vCPUs (AMD EPYC).", "CCSD(T) of a molecule or a capped cluster in a triple-zeta basis, with MP2 in a quadruple-zeta one, in our DFT code, 4 runs (2 to 10 atoms): 4 to 63 s each on 8 vCPUs (AMD EPYC).", "CCSD(T) of a molecule or a capped cluster in a triple-zeta basis, with MP2 in a quadruple-zeta one, in our DFT code, 3 runs (12 atoms): 33 to 43 s each on 16 vCPUs (AMD EPYC)."]}